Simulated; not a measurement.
{"formula": "Sn(SeO3)2", "space_group": "P2_1/c", "property": "infrared spectrum", "method": {"name": "r²SCAN, from the harmonic vibrations at Γ and the Born charges", "program": "dft", "known_error": "In our tests of r²SCAN on 200 measured infrared and Raman lines of 41 crystals, half of the frequencies were within 1.6% and nine in ten within 7%, soft ones worst, but no intensity was compared with a measurement."}, "notes": ["By symmetry, the optical modes are 12Ag + 12Bg, seen in Raman spectra alone; and 14Au + 13Bu, seen in infrared spectra alone.", "The lines are at their harmonic, transverse frequencies. Stability away from Γ wasn't calculated. Only some are described one by one, mostly the strongest. Intensities are areas, averaged over directions and for a mole of the formula as it's written. A relative one has the largest as 100, and is null where symmetry forbids the line. Brackets give the direction of the field that is absorbed. Only the main shares of the kinetic energy are given. A line with no motion named may still stretch bonds.", "The values leave out spin–orbit coupling.", "The remaining notes are on the crystal's structure and ground state.", "The gap in r²SCAN is typically 20 to 30% too narrow, by our tests."], "caution": "Some of these results are doubtful; see the notes after them.", "values": {"infrared_active_lines": 27, "strongest_line_cm-1": 716, "its_intensity_km_per_mol": 1599, "total_intensity_km_per_mol": 6026, "highest_polar_longitudinal_frequency_cm-1": 895, "lines": [{"frequency_cm-1": 30, "symmetry": "Au (∥ b)", "relative_intensity": 0, "raman_active": false, "kinetic_energy": "O 43%, Sn 35%, Se 22%"}, {"frequency_cm-1": 177, "symmetry": "Bu (⊥ b)", "relative_intensity": 12, "raman_active": false, "kinetic_energy": "Sn 50%, O 45%"}, {"frequency_cm-1": 395, "symmetry": "Bu (⊥ b)", "relative_intensity": 21, "raman_active": false, "kinetic_energy": "O 77%, Sn 19%"}, {"frequency_cm-1": 537, "symmetry": "Bu (⊥ b)", "relative_intensity": 16, "raman_active": false, "kinetic_energy": "O 76%, Se 16%", "motion": "bends SeO₃ groups"}, {"frequency_cm-1": 539, "symmetry": "Au (∥ b)", "relative_intensity": 21, "raman_active": false, "kinetic_energy": "O 77%, Se 17%", "motion": "bends SeO₃ groups"}, {"frequency_cm-1": 712, "symmetry": "Bu (⊥ b)", "relative_intensity": 94, "raman_active": false, "kinetic_energy": "O 87%", "motion": "stretches Se–O antisymmetrically"}, {"frequency_cm-1": 716, "symmetry": "Au (∥ b)", "relative_intensity": 100, "raman_active": false, "kinetic_energy": "O 87%", "motion": "stretches Se–O antisymmetrically"}, {"frequency_cm-1": 772, "symmetry": "Bu (⊥ b)", "relative_intensity": 43, "raman_active": false, "kinetic_energy": "O 87%", "motion": "stretches Se–O antisymmetrically"}, {"frequency_cm-1": 865, "symmetry": "Bu (⊥ b)", "relative_intensity": 12, "raman_active": false, "kinetic_energy": "O 92%", "motion": "stretches Se–O symmetrically"}, {"frequency_cm-1": 888, "symmetry": "Ag", "relative_intensity": null, "raman_active": true, "kinetic_energy": "O 94%", "motion": "stretches Se–O symmetrically"}], "all_absorbing_lines_cm-1": [30, 106, 115, 141, 142, 157, 177, 186, 198, 212, 218, 284, 290, 340, 342, 388, 395, 419, 419, 537, 539, 712, 716, 736, 772, 865, 866], "their_relative_intensities": [1, 1, 0, 0, 2, 1, 12, 4, 10, 3, 2, 3, 2, 8, 0, 4, 21, 0, 4, 16, 21, 94, 100, 10, 43, 12, 2]}, "structure": {"cell": {"a": 4.809, "b": 8.595, "c": 7.032, "beta": 111.4}, "sites": [["Sn", "2a", 0, 0, 0], ["Se", "4e", 0.3615, 0.1506, 0.6878], ["O", "4e", 0.0825, 0.0642, 0.7429], ["O", "4e", 0.2779, 0.1571, 0.198], ["O", "4e", 0.3496, 0.6536, 0.5798]], "relaxed_in": "r²SCAN", "starting_structure": "a calculated one from the Materials Project"}, "ground_state": {"method": "r²SCAN", "program": "dft", "energy_above_hull_meV_per_atom": 0, "magnetic_order": "none"}, "notes_on_the_results": {"notes": ["The second strongest line, at 712 cm⁻¹, is 94% as strong as the strongest, so a small error could make them change places.", "The Born charges, as means over directions and each element's atoms, are 4.74 for Sn, 2.88 for Se and −1.75 for O."]}, "run_times": {"this_property": ["r²SCAN DFPT Γ-point phonons, permittivity and Born charges with their ground state (18 atoms, 40 k-points, 48-point k-mesh for the field's response in a reduced basis): 5.6 min on 16 vCPUs (AMD EPYC)."]}}